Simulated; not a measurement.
{"series": "the As vacancy in a stack of Al₂O₃ on cation-terminated In₀.₅Ga₀.₅As(001), by its depth at interface 1, the upper cation-terminated (001) face of In₀.₅Ga₀.₅As under Al₂O₃", "what_changes": "its depth, and with it the local bonds and strain, and the potential of any built-in field, which in a glass is an accident of this small cell", "about": "These values are gathered from the members' own records, and the series may have further members that aren't given here. A pair of members is compared in the methods that have both. The methods disagree on it if two put it in opposite orders, each by more than any stated margin, and it's otherwise too close to tell if one is within that margin. Signs are counted likewise. A percentage is null where the mean size is within the margin. Agreement between methods doesn't show that they're right.", "quantities": [{"quantity": "the level +1/0, in eV over the valence edge of In₀.₅Ga₀.₅As", "methods_and_checks": ["Plane-wave PAW DFT, with waves that fade out about a cutoff of 510 eV and end at 561, the one k-point (¼, ¼, ¼) and 0.01 eV of Gaussian smearing. The meta-GGA r²SCAN and the screened hybrid HSE06 each relaxed all the atoms, at a fixed lattice. Each cell is a periodic stack of 200 to 350 atoms or so, and a charge's images are corrected for in a model of layered dielectrics. Each charge has the lowest form that a search found near that site with the charge kept at the defect. Where a level lies outside the stack's gap, one of its charges is only metastable, and may lie several eV over a form that gives its carrier to the bands. A layer's band edges are calculated apart, in the same functional on a k-mesh, and lined up by the potential at its inner atoms. They are the bulk material's, and lack a thin layer's confinement, though a monolayer's are those of the lone sheet. A crystal's have r²SCAN's shift from spin–orbit coupling, which nothing else has, and a glass's lie in the tails of its bands. Against 10 measured levels of dangling bonds at Si and SiC under SiO₂, HSE06 was 0.58 eV off on average (28% of the gap). That failed our check, as it did no better between like cases than predicting no change. On Si its +1/0 levels were on average 0.31 eV too low (28%), and its 0/−1 levels 0.13 eV too high (12%). On SiC those of a C adatom over a second-layer C, which may not be the measured centre, were 2.01 eV too high (62%). Against 46 measured levels of main-group defects in bulk crystals, placed in the middle of such stacks' channels, HSE06 gave a value for 43, and was 0.13 eV off on average (7% of the gap). That missed our marks, but beat predicting no change between like cases. Against 24 measured levels of transition metals placed likewise, HSE06 was 0.18 eV off on average (13% of the gap). That passed our check. Against 9 measured levels in insulators, which are less surely assigned, HSE06 gave a value for 7, and was 0.54 eV off on average (8% of the insulator's calculated gap), mostly too low. That missed our marks, but beat predicting no change between like cases. Against 36 measured valence offsets at insulators, HSE06 was 0.73 eV off on average (36% of their size), mostly too low. That missed our marks, but beat predicting no change between like cases. HSE06's isotropic hyperfine couplings were a median of 22% from 9 measured ones. That missed our marks, but beat predicting no change between like cases. On Al₂O₃ on cation-terminated In₀.₅Ga₀.₅As(001): The disorder of so small a cell leaves a built-in field of about 0.5 V/nm in the film, in HSE06, which shifts its levels with depth."], "members": [{"member": "7.9 Å into the In₀.₅Ga₀.₅As from interface 1, the upper cation-terminated (001) face of In₀.₅Ga₀.₅As under Al₂O₃ (at As57, which was bonded to two Ga and two In)", "note": "In HSE06 these two charges are never the lowest together. In HSE06's charge −3 a neighbouring In has moved into the vacant site and left its own, which makes another defect. So a level between such a charge and another joins two different defects. A cell of twice the area moves HSE06's energy of charge −1 by +0.28 eV and −3 by +0.22 eV, so the values aren't converged to better than that.", "HSE06": 0.76, "HISS": 0.97, "TASK": 0.62, "r²SCAN": 0.49}, {"member": "4.9 Å into the In₀.₅Ga₀.₅As from interface 1, the upper cation-terminated (001) face of In₀.₅Ga₀.₅As under Al₂O₃ (at As75, which was bonded to two Ga and two In)", "note": "In HSE06 these two charges are never the lowest together. In HSE06's charge −3 a neighbouring In has moved into the vacant site and left its own, which makes another defect. So a level between such a charge and another joins two different defects. In HSE06 these atoms have left their sites in the clean stack, by up to 1.5 Å: in charge −2, In67. The energies and levels of such a charge include that rearrangement. In charge 0 and −3 the atoms ended in different forms in HSE06 and r²SCAN, so part of their difference is one of structure. In HSE06's charge +1 and 0 the stack has rebonded well beyond the defect, and an atom over 5 Å away has moved by over 1 Å. Its energy and levels include that rearrangement. A cell of twice the area moves HSE06's energy of charge 0 by +0.15 eV, so the values aren't converged to better than that. In a cell of twice the area, charge +3 and +2 relaxed to other bonds, which is part of its change there.", "HSE06": 0.84, "HISS": 1.07, "TASK": 0.68, "r²SCAN": 0.55}, {"member": "2.0 Å into the In₀.₅Ga₀.₅As from interface 1, the upper cation-terminated (001) face of In₀.₅Ga₀.₅As under Al₂O₃ (at As89, which was bonded to two Ga and two In)", "note": "In HSE06 these atoms have left their sites in the clean stack, by up to 1.9 Å: in charge +1, 0, −1, −2 and −3, In99. The energies and levels of such a charge include that rearrangement. A cell of twice the area moves HSE06's energy of charge 0 by +0.16 eV, −1 by +0.28 eV and −3 by +0.15 eV, so the values aren't converged to better than that.", "HSE06": 0.73, "HISS": 0.94, "TASK": 0.5, "r²SCAN": 0.44}], "agreement": {"margin": 0.05, "HISS against HSE06": {"on_each_member's_sign": {"agree": 3, "disagree": 0}, "on_each_pair's_order": {"agree": 2, "disagree": 0, "too_close_to_tell": 1}, "mean_difference": 0.217, "mean_absolute_difference_as_percent_of_the_mean_size": 27.9, "mean_absolute_difference_in_changes_between_members_as_percent_of_their_mean_size": 18.2}, "TASK against HSE06": {"on_each_member's_sign": {"agree": 3, "disagree": 0}, "on_each_pair's_order": {"agree": 2, "disagree": 0, "too_close_to_tell": 1}, "mean_difference": -0.177, "mean_absolute_difference_as_percent_of_the_mean_size": 22.7, "mean_absolute_difference_in_changes_between_members_as_percent_of_their_mean_size": 81.8}, "r²SCAN against HSE06": {"on_each_member's_sign": {"agree": 3, "disagree": 0}, "on_each_pair's_order": {"agree": 2, "disagree": 0, "too_close_to_tell": 1}, "mean_difference": -0.283, "mean_absolute_difference_as_percent_of_the_mean_size": 36.5, "mean_absolute_difference_in_changes_between_members_as_percent_of_their_mean_size": 18.2}}}, {"quantity": "the level +1/−1, in eV over the valence edge of In₀.₅Ga₀.₅As", "methods_and_checks": ["Plane-wave PAW DFT, with waves that fade out about a cutoff of 510 eV and end at 561, the one k-point (¼, ¼, ¼) and 0.01 eV of Gaussian smearing. The meta-GGA r²SCAN and the screened hybrid HSE06 each relaxed all the atoms, at a fixed lattice. Each cell is a periodic stack of 200 to 350 atoms or so, and a charge's images are corrected for in a model of layered dielectrics. Each charge has the lowest form that a search found near that site with the charge kept at the defect. Where a level lies outside the stack's gap, one of its charges is only metastable, and may lie several eV over a form that gives its carrier to the bands. A layer's band edges are calculated apart, in the same functional on a k-mesh, and lined up by the potential at its inner atoms. They are the bulk material's, and lack a thin layer's confinement, though a monolayer's are those of the lone sheet. A crystal's have r²SCAN's shift from spin–orbit coupling, which nothing else has, and a glass's lie in the tails of its bands. Against 10 measured levels of dangling bonds at Si and SiC under SiO₂, HSE06 was 0.58 eV off on average (28% of the gap). That failed our check, as it did no better between like cases than predicting no change. On Si its +1/0 levels were on average 0.31 eV too low (28%), and its 0/−1 levels 0.13 eV too high (12%). On SiC those of a C adatom over a second-layer C, which may not be the measured centre, were 2.01 eV too high (62%). Against 46 measured levels of main-group defects in bulk crystals, placed in the middle of such stacks' channels, HSE06 gave a value for 43, and was 0.13 eV off on average (7% of the gap). That missed our marks, but beat predicting no change between like cases. Against 24 measured levels of transition metals placed likewise, HSE06 was 0.18 eV off on average (13% of the gap). That passed our check. Against 9 measured levels in insulators, which are less surely assigned, HSE06 gave a value for 7, and was 0.54 eV off on average (8% of the insulator's calculated gap), mostly too low. That missed our marks, but beat predicting no change between like cases. Against 36 measured valence offsets at insulators, HSE06 was 0.73 eV off on average (36% of their size), mostly too low. That missed our marks, but beat predicting no change between like cases. HSE06's isotropic hyperfine couplings were a median of 22% from 9 measured ones. That missed our marks, but beat predicting no change between like cases. On Al₂O₃ on cation-terminated In₀.₅Ga₀.₅As(001): The disorder of so small a cell leaves a built-in field of about 0.5 V/nm in the film, in HSE06, which shifts its levels with depth."], "members": [{"member": "7.9 Å into the In₀.₅Ga₀.₅As from interface 1, the upper cation-terminated (001) face of In₀.₅Ga₀.₅As under Al₂O₃ (at As57, which was bonded to two Ga and two In)", "note": "In HSE06's charge −3 a neighbouring In has moved into the vacant site and left its own, which makes another defect. So a level between such a charge and another joins two different defects. A cell of twice the area moves HSE06's energy of charge −1 by +0.28 eV and −3 by +0.22 eV, so the values aren't converged to better than that.", "HSE06": 0.72, "HISS": 0.95, "TASK": 0.63, "r²SCAN": 0.47}, {"member": "4.9 Å into the In₀.₅Ga₀.₅As from interface 1, the upper cation-terminated (001) face of In₀.₅Ga₀.₅As under Al₂O₃ (at As75, which was bonded to two Ga and two In)", "note": "In HSE06's charge −3 a neighbouring In has moved into the vacant site and left its own, which makes another defect. So a level between such a charge and another joins two different defects. In HSE06 these atoms have left their sites in the clean stack, by up to 1.5 Å: in charge −2, In67. The energies and levels of such a charge include that rearrangement. In charge 0 and −3 the atoms ended in different forms in HSE06 and r²SCAN, so part of their difference is one of structure. In HSE06's charge +1 and 0 the stack has rebonded well beyond the defect, and an atom over 5 Å away has moved by over 1 Å. Its energy and levels include that rearrangement. A cell of twice the area moves HSE06's energy of charge 0 by +0.15 eV, so the values aren't converged to better than that. In a cell of twice the area, charge +3 and +2 relaxed to other bonds, which is part of its change there.", "HSE06": 0.77, "HISS": 1.04, "TASK": 0.57, "r²SCAN": 0.5}], "agreement": {"margin": 0.05, "HISS against HSE06": {"on_each_member's_sign": {"agree": 2, "disagree": 0}, "on_each_pair's_order": {"agree": 0, "disagree": 0, "too_close_to_tell": 1}, "mean_difference": 0.25, "mean_absolute_difference_as_percent_of_the_mean_size": 33.6, "mean_absolute_difference_in_changes_between_members_as_percent_of_their_mean_size": 80.0}, "TASK against HSE06": {"on_each_member's_sign": {"agree": 2, "disagree": 0}, "on_each_pair's_order": {"agree": 0, "disagree": 0, "too_close_to_tell": 1}, "mean_difference": -0.145, "mean_absolute_difference_as_percent_of_the_mean_size": 19.5, "mean_absolute_difference_in_changes_between_members_as_percent_of_their_mean_size": 220.0}, "r²SCAN against HSE06": {"on_each_member's_sign": {"agree": 2, "disagree": 0}, "on_each_pair's_order": {"agree": 0, "disagree": 0, "too_close_to_tell": 1}, "mean_difference": -0.26, "mean_absolute_difference_as_percent_of_the_mean_size": 34.9, "mean_absolute_difference_in_changes_between_members_as_percent_of_their_mean_size": 40.0}}}, {"quantity": "the level 0/−1, in eV over the valence edge of In₀.₅Ga₀.₅As", "methods_and_checks": ["Plane-wave PAW DFT, with waves that fade out about a cutoff of 510 eV and end at 561, the one k-point (¼, ¼, ¼) and 0.01 eV of Gaussian smearing. The meta-GGA r²SCAN and the screened hybrid HSE06 each relaxed all the atoms, at a fixed lattice. Each cell is a periodic stack of 200 to 350 atoms or so, and a charge's images are corrected for in a model of layered dielectrics. Each charge has the lowest form that a search found near that site with the charge kept at the defect. Where a level lies outside the stack's gap, one of its charges is only metastable, and may lie several eV over a form that gives its carrier to the bands. A layer's band edges are calculated apart, in the same functional on a k-mesh, and lined up by the potential at its inner atoms. They are the bulk material's, and lack a thin layer's confinement, though a monolayer's are those of the lone sheet. A crystal's have r²SCAN's shift from spin–orbit coupling, which nothing else has, and a glass's lie in the tails of its bands. Against 10 measured levels of dangling bonds at Si and SiC under SiO₂, HSE06 was 0.58 eV off on average (28% of the gap). That failed our check, as it did no better between like cases than predicting no change. On Si its +1/0 levels were on average 0.31 eV too low (28%), and its 0/−1 levels 0.13 eV too high (12%). On SiC those of a C adatom over a second-layer C, which may not be the measured centre, were 2.01 eV too high (62%). Against 46 measured levels of main-group defects in bulk crystals, placed in the middle of such stacks' channels, HSE06 gave a value for 43, and was 0.13 eV off on average (7% of the gap). That missed our marks, but beat predicting no change between like cases. Against 24 measured levels of transition metals placed likewise, HSE06 was 0.18 eV off on average (13% of the gap). That passed our check. Against 9 measured levels in insulators, which are less surely assigned, HSE06 gave a value for 7, and was 0.54 eV off on average (8% of the insulator's calculated gap), mostly too low. That missed our marks, but beat predicting no change between like cases. Against 36 measured valence offsets at insulators, HSE06 was 0.73 eV off on average (36% of their size), mostly too low. That missed our marks, but beat predicting no change between like cases. HSE06's isotropic hyperfine couplings were a median of 22% from 9 measured ones. That missed our marks, but beat predicting no change between like cases. On Al₂O₃ on cation-terminated In₀.₅Ga₀.₅As(001): The disorder of so small a cell leaves a built-in field of about 0.5 V/nm in the film, in HSE06, which shifts its levels with depth."], "members": [{"member": "7.9 Å into the In₀.₅Ga₀.₅As from interface 1, the upper cation-terminated (001) face of In₀.₅Ga₀.₅As under Al₂O₃ (at As57, which was bonded to two Ga and two In)", "note": "In HSE06 these two charges are never the lowest together. In HSE06's charge −3 a neighbouring In has moved into the vacant site and left its own, which makes another defect. So a level between such a charge and another joins two different defects. A cell of twice the area moves HSE06's energy of charge −1 by +0.28 eV and −3 by +0.22 eV, so the values aren't converged to better than that.", "HSE06": 0.68, "HISS": 0.94, "TASK": 0.64, "r²SCAN": 0.45}, {"member": "4.9 Å into the In₀.₅Ga₀.₅As from interface 1, the upper cation-terminated (001) face of In₀.₅Ga₀.₅As under Al₂O₃ (at As75, which was bonded to two Ga and two In)", "note": "In HSE06 these two charges are never the lowest together. In HSE06's charge −3 a neighbouring In has moved into the vacant site and left its own, which makes another defect. So a level between such a charge and another joins two different defects. In HSE06 these atoms have left their sites in the clean stack, by up to 1.5 Å: in charge −2, In67. The energies and levels of such a charge include that rearrangement. In charge 0 and −3 the atoms ended in different forms in HSE06 and r²SCAN, so part of their difference is one of structure. In HSE06's charge +1 and 0 the stack has rebonded well beyond the defect, and an atom over 5 Å away has moved by over 1 Å. Its energy and levels include that rearrangement. A cell of twice the area moves HSE06's energy of charge 0 by +0.15 eV, so the values aren't converged to better than that. In a cell of twice the area, charge +3 and +2 relaxed to other bonds, which is part of its change there.", "HSE06": 0.7, "HISS": 1.02, "TASK": 0.45, "r²SCAN": 0.46}, {"member": "2.0 Å into the In₀.₅Ga₀.₅As from interface 1, the upper cation-terminated (001) face of In₀.₅Ga₀.₅As under Al₂O₃ (at As89, which was bonded to two Ga and two In)", "note": "In HSE06 these atoms have left their sites in the clean stack, by up to 1.9 Å: in charge +1, 0, −1, −2 and −3, In99. The energies and levels of such a charge include that rearrangement. A cell of twice the area moves HSE06's energy of charge 0 by +0.16 eV, −1 by +0.28 eV and −3 by +0.15 eV, so the values aren't converged to better than that.", "HSE06": 0.73, "HISS": 0.99, "TASK": 0.66, "r²SCAN": 0.49}], "agreement": {"margin": 0.05, "HISS against HSE06": {"on_each_member's_sign": {"agree": 3, "disagree": 0}, "on_each_pair's_order": {"agree": 0, "disagree": 0, "too_close_to_tell": 3}, "mean_difference": 0.28, "mean_absolute_difference_as_percent_of_the_mean_size": 39.8, "mean_absolute_difference_in_changes_between_members_as_percent_of_their_mean_size": null}, "TASK against HSE06": {"on_each_member's_sign": {"agree": 3, "disagree": 0}, "on_each_pair's_order": {"agree": 0, "disagree": 0, "too_close_to_tell": 3}, "mean_difference": -0.12, "mean_absolute_difference_as_percent_of_the_mean_size": 17.1, "mean_absolute_difference_in_changes_between_members_as_percent_of_their_mean_size": null}, "r²SCAN against HSE06": {"on_each_member's_sign": {"agree": 3, "disagree": 0}, "on_each_pair's_order": {"agree": 0, "disagree": 0, "too_close_to_tell": 3}, "mean_difference": -0.237, "mean_absolute_difference_as_percent_of_the_mean_size": 33.6, "mean_absolute_difference_in_changes_between_members_as_percent_of_their_mean_size": null}}}, {"quantity": "the level −1/−2, in eV over the valence edge of In₀.₅Ga₀.₅As", "methods_and_checks": ["Plane-wave PAW DFT, with waves that fade out about a cutoff of 510 eV and end at 561, the one k-point (¼, ¼, ¼) and 0.01 eV of Gaussian smearing. The meta-GGA r²SCAN and the screened hybrid HSE06 each relaxed all the atoms, at a fixed lattice. Each cell is a periodic stack of 200 to 350 atoms or so, and a charge's images are corrected for in a model of layered dielectrics. Each charge has the lowest form that a search found near that site with the charge kept at the defect. Where a level lies outside the stack's gap, one of its charges is only metastable, and may lie several eV over a form that gives its carrier to the bands. A layer's band edges are calculated apart, in the same functional on a k-mesh, and lined up by the potential at its inner atoms. They are the bulk material's, and lack a thin layer's confinement, though a monolayer's are those of the lone sheet. A crystal's have r²SCAN's shift from spin–orbit coupling, which nothing else has, and a glass's lie in the tails of its bands. Against 10 measured levels of dangling bonds at Si and SiC under SiO₂, HSE06 was 0.58 eV off on average (28% of the gap). That failed our check, as it did no better between like cases than predicting no change. On Si its +1/0 levels were on average 0.31 eV too low (28%), and its 0/−1 levels 0.13 eV too high (12%). On SiC those of a C adatom over a second-layer C, which may not be the measured centre, were 2.01 eV too high (62%). Against 46 measured levels of main-group defects in bulk crystals, placed in the middle of such stacks' channels, HSE06 gave a value for 43, and was 0.13 eV off on average (7% of the gap). That missed our marks, but beat predicting no change between like cases. Against 24 measured levels of transition metals placed likewise, HSE06 was 0.18 eV off on average (13% of the gap). That passed our check. Against 9 measured levels in insulators, which are less surely assigned, HSE06 gave a value for 7, and was 0.54 eV off on average (8% of the insulator's calculated gap), mostly too low. That missed our marks, but beat predicting no change between like cases. Against 36 measured valence offsets at insulators, HSE06 was 0.73 eV off on average (36% of their size), mostly too low. That missed our marks, but beat predicting no change between like cases. HSE06's isotropic hyperfine couplings were a median of 22% from 9 measured ones. That missed our marks, but beat predicting no change between like cases. On Al₂O₃ on cation-terminated In₀.₅Ga₀.₅As(001): The disorder of so small a cell leaves a built-in field of about 0.5 V/nm in the film, in HSE06, which shifts its levels with depth."], "members": [{"member": "7.9 Å into the In₀.₅Ga₀.₅As from interface 1, the upper cation-terminated (001) face of In₀.₅Ga₀.₅As under Al₂O₃ (at As57, which was bonded to two Ga and two In)", "note": "In HSE06 these two charges are never the lowest together. In HSE06's charge −3 a neighbouring In has moved into the vacant site and left its own, which makes another defect. So a level between such a charge and another joins two different defects. A cell of twice the area moves HSE06's energy of charge −1 by +0.28 eV and −3 by +0.22 eV, so the values aren't converged to better than that.", "HSE06": 1.15, "HISS": 1.39, "TASK": 1.06, "r²SCAN": 0.86}, {"member": "4.9 Å into the In₀.₅Ga₀.₅As from interface 1, the upper cation-terminated (001) face of In₀.₅Ga₀.₅As under Al₂O₃ (at As75, which was bonded to two Ga and two In)", "note": "In HSE06 these two charges are never the lowest together. In HSE06's charge −3 a neighbouring In has moved into the vacant site and left its own, which makes another defect. So a level between such a charge and another joins two different defects. In HSE06 these atoms have left their sites in the clean stack, by up to 1.5 Å: in charge −2, In67. The energies and levels of such a charge include that rearrangement. In charge 0 and −3 the atoms ended in different forms in HSE06 and r²SCAN, so part of their difference is one of structure. In HSE06's charge +1 and 0 the stack has rebonded well beyond the defect, and an atom over 5 Å away has moved by over 1 Å. Its energy and levels include that rearrangement. A cell of twice the area moves HSE06's energy of charge 0 by +0.15 eV, so the values aren't converged to better than that. In a cell of twice the area, charge +3 and +2 relaxed to other bonds, which is part of its change there.", "HSE06": 1.17, "HISS": 1.4, "TASK": 1.02, "r²SCAN": 0.88}, {"member": "2.0 Å into the In₀.₅Ga₀.₅As from interface 1, the upper cation-terminated (001) face of In₀.₅Ga₀.₅As under Al₂O₃ (at As89, which was bonded to two Ga and two In)", "note": "In HSE06 these two charges are never the lowest together. In HSE06 these atoms have left their sites in the clean stack, by up to 1.9 Å: in charge +1, 0, −1, −2 and −3, In99. The energies and levels of such a charge include that rearrangement. A cell of twice the area moves HSE06's energy of charge 0 by +0.16 eV, −1 by +0.28 eV and −3 by +0.15 eV, so the values aren't converged to better than that.", "HSE06": 1.66, "HISS": 1.91, "TASK": 1.89, "r²SCAN": 1.38}], "agreement": {"margin": 0.05, "HISS against HSE06": {"on_each_member's_sign": {"agree": 3, "disagree": 0}, "on_each_pair's_order": {"agree": 2, "disagree": 0, "too_close_to_tell": 1}, "mean_difference": 0.24, "mean_absolute_difference_as_percent_of_the_mean_size": 18.1, "mean_absolute_difference_in_changes_between_members_as_percent_of_their_mean_size": 3.9}, "TASK against HSE06": {"on_each_member's_sign": {"agree": 3, "disagree": 0}, "on_each_pair's_order": {"agree": 2, "disagree": 0, "too_close_to_tell": 1}, "mean_difference": -0.00333, "mean_absolute_difference_as_percent_of_the_mean_size": 11.8, "mean_absolute_difference_in_changes_between_members_as_percent_of_their_mean_size": 74.5}, "r²SCAN against HSE06": {"on_each_member's_sign": {"agree": 3, "disagree": 0}, "on_each_pair's_order": {"agree": 2, "disagree": 0, "too_close_to_tell": 1}, "mean_difference": -0.287, "mean_absolute_difference_as_percent_of_the_mean_size": 21.6, "mean_absolute_difference_in_changes_between_members_as_percent_of_their_mean_size": 2.0}}}, {"quantity": "the level −1/−3, in eV over the valence edge of In₀.₅Ga₀.₅As", "methods_and_checks": ["Plane-wave PAW DFT, with waves that fade out about a cutoff of 510 eV and end at 561, the one k-point (¼, ¼, ¼) and 0.01 eV of Gaussian smearing. The meta-GGA r²SCAN and the screened hybrid HSE06 each relaxed all the atoms, at a fixed lattice. Each cell is a periodic stack of 200 to 350 atoms or so, and a charge's images are corrected for in a model of layered dielectrics. Each charge has the lowest form that a search found near that site with the charge kept at the defect. Where a level lies outside the stack's gap, one of its charges is only metastable, and may lie several eV over a form that gives its carrier to the bands. A layer's band edges are calculated apart, in the same functional on a k-mesh, and lined up by the potential at its inner atoms. They are the bulk material's, and lack a thin layer's confinement, though a monolayer's are those of the lone sheet. A crystal's have r²SCAN's shift from spin–orbit coupling, which nothing else has, and a glass's lie in the tails of its bands. Against 10 measured levels of dangling bonds at Si and SiC under SiO₂, HSE06 was 0.58 eV off on average (28% of the gap). That failed our check, as it did no better between like cases than predicting no change. On Si its +1/0 levels were on average 0.31 eV too low (28%), and its 0/−1 levels 0.13 eV too high (12%). On SiC those of a C adatom over a second-layer C, which may not be the measured centre, were 2.01 eV too high (62%). Against 46 measured levels of main-group defects in bulk crystals, placed in the middle of such stacks' channels, HSE06 gave a value for 43, and was 0.13 eV off on average (7% of the gap). That missed our marks, but beat predicting no change between like cases. Against 24 measured levels of transition metals placed likewise, HSE06 was 0.18 eV off on average (13% of the gap). That passed our check. Against 9 measured levels in insulators, which are less surely assigned, HSE06 gave a value for 7, and was 0.54 eV off on average (8% of the insulator's calculated gap), mostly too low. That missed our marks, but beat predicting no change between like cases. Against 36 measured valence offsets at insulators, HSE06 was 0.73 eV off on average (36% of their size), mostly too low. That missed our marks, but beat predicting no change between like cases. HSE06's isotropic hyperfine couplings were a median of 22% from 9 measured ones. That missed our marks, but beat predicting no change between like cases. On Al₂O₃ on cation-terminated In₀.₅Ga₀.₅As(001): The disorder of so small a cell leaves a built-in field of about 0.5 V/nm in the film, in HSE06, which shifts its levels with depth."], "members": [{"member": "7.9 Å into the In₀.₅Ga₀.₅As from interface 1, the upper cation-terminated (001) face of In₀.₅Ga₀.₅As under Al₂O₃ (at As57, which was bonded to two Ga and two In)", "note": "In HSE06's charge −3 a neighbouring In has moved into the vacant site and left its own, which makes another defect. So a level between such a charge and another joins two different defects. A cell of twice the area moves HSE06's energy of charge −1 by +0.28 eV and −3 by +0.22 eV, so the values aren't converged to better than that.", "HSE06": 1.07, "HISS": 1.27, "TASK": 0.98, "r²SCAN": 0.82}, {"member": "4.9 Å into the In₀.₅Ga₀.₅As from interface 1, the upper cation-terminated (001) face of In₀.₅Ga₀.₅As under Al₂O₃ (at As75, which was bonded to two Ga and two In)", "note": "In HSE06's charge −3 a neighbouring In has moved into the vacant site and left its own, which makes another defect. So a level between such a charge and another joins two different defects. In HSE06 these atoms have left their sites in the clean stack, by up to 1.5 Å: in charge −2, In67. The energies and levels of such a charge include that rearrangement. In charge 0 and −3 the atoms ended in different forms in HSE06 and r²SCAN, so part of their difference is one of structure. In HSE06's charge +1 and 0 the stack has rebonded well beyond the defect, and an atom over 5 Å away has moved by over 1 Å. Its energy and levels include that rearrangement. A cell of twice the area moves HSE06's energy of charge 0 by +0.15 eV, so the values aren't converged to better than that. In a cell of twice the area, charge +3 and +2 relaxed to other bonds, which is part of its change there.", "HSE06": 1.14, "HISS": 1.33, "TASK": 1.0, "r²SCAN": 0.89}, {"member": "2.0 Å into the In₀.₅Ga₀.₅As from interface 1, the upper cation-terminated (001) face of In₀.₅Ga₀.₅As under Al₂O₃ (at As89, which was bonded to two Ga and two In)", "note": "In HSE06 these atoms have left their sites in the clean stack, by up to 1.9 Å: in charge +1, 0, −1, −2 and −3, In99. The energies and levels of such a charge include that rearrangement. A cell of twice the area moves HSE06's energy of charge 0 by +0.16 eV, −1 by +0.28 eV and −3 by +0.15 eV, so the values aren't converged to better than that.", "HSE06": 1.46, "HISS": 1.72, "TASK": 1.57, "r²SCAN": 1.17}], "agreement": {"margin": 0.05, "HISS against HSE06": {"on_each_member's_sign": {"agree": 3, "disagree": 0}, "on_each_pair's_order": {"agree": 3, "disagree": 0}, "mean_difference": 0.217, "mean_absolute_difference_as_percent_of_the_mean_size": 17.7, "mean_absolute_difference_in_changes_between_members_as_percent_of_their_mean_size": 17.9}, "TASK against HSE06": {"on_each_member's_sign": {"agree": 3, "disagree": 0}, "on_each_pair's_order": {"agree": 2, "disagree": 0, "too_close_to_tell": 1}, "mean_difference": -0.04, "mean_absolute_difference_as_percent_of_the_mean_size": 9.3, "mean_absolute_difference_in_changes_between_members_as_percent_of_their_mean_size": 64.1}, "r²SCAN against HSE06": {"on_each_member's_sign": {"agree": 3, "disagree": 0}, "on_each_pair's_order": {"agree": 3, "disagree": 0}, "mean_difference": -0.263, "mean_absolute_difference_as_percent_of_the_mean_size": 21.5, "mean_absolute_difference_in_changes_between_members_as_percent_of_their_mean_size": 10.3}}}, {"quantity": "the level −2/−3, in eV over the valence edge of In₀.₅Ga₀.₅As", "methods_and_checks": ["Plane-wave PAW DFT, with waves that fade out about a cutoff of 510 eV and end at 561, the one k-point (¼, ¼, ¼) and 0.01 eV of Gaussian smearing. The meta-GGA r²SCAN and the screened hybrid HSE06 each relaxed all the atoms, at a fixed lattice. Each cell is a periodic stack of 200 to 350 atoms or so, and a charge's images are corrected for in a model of layered dielectrics. Each charge has the lowest form that a search found near that site with the charge kept at the defect. Where a level lies outside the stack's gap, one of its charges is only metastable, and may lie several eV over a form that gives its carrier to the bands. A layer's band edges are calculated apart, in the same functional on a k-mesh, and lined up by the potential at its inner atoms. They are the bulk material's, and lack a thin layer's confinement, though a monolayer's are those of the lone sheet. A crystal's have r²SCAN's shift from spin–orbit coupling, which nothing else has, and a glass's lie in the tails of its bands. Against 10 measured levels of dangling bonds at Si and SiC under SiO₂, HSE06 was 0.58 eV off on average (28% of the gap). That failed our check, as it did no better between like cases than predicting no change. On Si its +1/0 levels were on average 0.31 eV too low (28%), and its 0/−1 levels 0.13 eV too high (12%). On SiC those of a C adatom over a second-layer C, which may not be the measured centre, were 2.01 eV too high (62%). Against 46 measured levels of main-group defects in bulk crystals, placed in the middle of such stacks' channels, HSE06 gave a value for 43, and was 0.13 eV off on average (7% of the gap). That missed our marks, but beat predicting no change between like cases. Against 24 measured levels of transition metals placed likewise, HSE06 was 0.18 eV off on average (13% of the gap). That passed our check. Against 9 measured levels in insulators, which are less surely assigned, HSE06 gave a value for 7, and was 0.54 eV off on average (8% of the insulator's calculated gap), mostly too low. That missed our marks, but beat predicting no change between like cases. Against 36 measured valence offsets at insulators, HSE06 was 0.73 eV off on average (36% of their size), mostly too low. That missed our marks, but beat predicting no change between like cases. HSE06's isotropic hyperfine couplings were a median of 22% from 9 measured ones. That missed our marks, but beat predicting no change between like cases. On Al₂O₃ on cation-terminated In₀.₅Ga₀.₅As(001): The disorder of so small a cell leaves a built-in field of about 0.5 V/nm in the film, in HSE06, which shifts its levels with depth."], "members": [{"member": "7.9 Å into the In₀.₅Ga₀.₅As from interface 1, the upper cation-terminated (001) face of In₀.₅Ga₀.₅As under Al₂O₃ (at As57, which was bonded to two Ga and two In)", "note": "In HSE06 these two charges are never the lowest together. In HSE06's charge −3 a neighbouring In has moved into the vacant site and left its own, which makes another defect. So a level between such a charge and another joins two different defects. A cell of twice the area moves HSE06's energy of charge −1 by +0.28 eV and −3 by +0.22 eV, so the values aren't converged to better than that.", "HSE06": 0.98, "HISS": 1.14, "TASK": 0.9, "r²SCAN": 0.79}, {"member": "4.9 Å into the In₀.₅Ga₀.₅As from interface 1, the upper cation-terminated (001) face of In₀.₅Ga₀.₅As under Al₂O₃ (at As75, which was bonded to two Ga and two In)", "note": "In HSE06 these two charges are never the lowest together. In HSE06's charge −3 a neighbouring In has moved into the vacant site and left its own, which makes another defect. So a level between such a charge and another joins two different defects. In HSE06 these atoms have left their sites in the clean stack, by up to 1.5 Å: in charge −2, In67. The energies and levels of such a charge include that rearrangement. In charge 0 and −3 the atoms ended in different forms in HSE06 and r²SCAN, so part of their difference is one of structure. In HSE06's charge +1 and 0 the stack has rebonded well beyond the defect, and an atom over 5 Å away has moved by over 1 Å. Its energy and levels include that rearrangement. A cell of twice the area moves HSE06's energy of charge 0 by +0.15 eV, so the values aren't converged to better than that. In a cell of twice the area, charge +3 and +2 relaxed to other bonds, which is part of its change there.", "HSE06": 1.11, "HISS": 1.26, "TASK": 0.97, "r²SCAN": 0.9}, {"member": "2.0 Å into the In₀.₅Ga₀.₅As from interface 1, the upper cation-terminated (001) face of In₀.₅Ga₀.₅As under Al₂O₃ (at As89, which was bonded to two Ga and two In)", "note": "In HSE06 these two charges are never the lowest together. In HSE06 these atoms have left their sites in the clean stack, by up to 1.9 Å: in charge +1, 0, −1, −2 and −3, In99. The energies and levels of such a charge include that rearrangement. A cell of twice the area moves HSE06's energy of charge 0 by +0.16 eV, −1 by +0.28 eV and −3 by +0.15 eV, so the values aren't converged to better than that.", "HSE06": 1.27, "HISS": 1.53, "TASK": 1.24, "r²SCAN": 0.96}], "agreement": {"margin": 0.05, "HISS against HSE06": {"on_each_member's_sign": {"agree": 3, "disagree": 0}, "on_each_pair's_order": {"agree": 3, "disagree": 0}, "mean_difference": 0.19, "mean_absolute_difference_as_percent_of_the_mean_size": 17.0, "mean_absolute_difference_in_changes_between_members_as_percent_of_their_mean_size": 37.9}, "TASK against HSE06": {"on_each_member's_sign": {"agree": 3, "disagree": 0}, "on_each_pair's_order": {"agree": 3, "disagree": 0}, "mean_difference": -0.0833, "mean_absolute_difference_as_percent_of_the_mean_size": 7.4, "mean_absolute_difference_in_changes_between_members_as_percent_of_their_mean_size": 37.9}, "r²SCAN against HSE06": {"on_each_member's_sign": {"agree": 3, "disagree": 0}, "on_each_pair's_order": {"agree": 3, "disagree": 0}, "mean_difference": -0.237, "mean_absolute_difference_as_percent_of_the_mean_size": 21.1, "mean_absolute_difference_in_changes_between_members_as_percent_of_their_mean_size": 41.4}}}, {"quantity": "the formation energy of charge +1, in eV, with atoms exchanged with their elements and the Fermi level at the valence edge of In₀.₅Ga₀.₅As", "methods_and_checks": ["Plane-wave PAW DFT, with waves that fade out about a cutoff of 510 eV and end at 561, the one k-point (¼, ¼, ¼) and 0.01 eV of Gaussian smearing. The meta-GGA r²SCAN and the screened hybrid HSE06 each relaxed all the atoms, at a fixed lattice. Each cell is a periodic stack of 200 to 350 atoms or so, and a charge's images are corrected for in a model of layered dielectrics. Each charge has the lowest form that a search found near that site with the charge kept at the defect. Where a level lies outside the stack's gap, one of its charges is only metastable, and may lie several eV over a form that gives its carrier to the bands. A layer's band edges are calculated apart, in the same functional on a k-mesh, and lined up by the potential at its inner atoms. They are the bulk material's, and lack a thin layer's confinement, though a monolayer's are those of the lone sheet. A crystal's have r²SCAN's shift from spin–orbit coupling, which nothing else has, and a glass's lie in the tails of its bands. Against 10 measured levels of dangling bonds at Si and SiC under SiO₂, HSE06 was 0.58 eV off on average (28% of the gap). That failed our check, as it did no better between like cases than predicting no change. On Si its +1/0 levels were on average 0.31 eV too low (28%), and its 0/−1 levels 0.13 eV too high (12%). On SiC those of a C adatom over a second-layer C, which may not be the measured centre, were 2.01 eV too high (62%). Against 46 measured levels of main-group defects in bulk crystals, placed in the middle of such stacks' channels, HSE06 gave a value for 43, and was 0.13 eV off on average (7% of the gap). That missed our marks, but beat predicting no change between like cases. Against 24 measured levels of transition metals placed likewise, HSE06 was 0.18 eV off on average (13% of the gap). That passed our check. Against 9 measured levels in insulators, which are less surely assigned, HSE06 gave a value for 7, and was 0.54 eV off on average (8% of the insulator's calculated gap), mostly too low. That missed our marks, but beat predicting no change between like cases. Against 36 measured valence offsets at insulators, HSE06 was 0.73 eV off on average (36% of their size), mostly too low. That missed our marks, but beat predicting no change between like cases. HSE06's isotropic hyperfine couplings were a median of 22% from 9 measured ones. That missed our marks, but beat predicting no change between like cases. On Al₂O₃ on cation-terminated In₀.₅Ga₀.₅As(001): The disorder of so small a cell leaves a built-in field of about 0.5 V/nm in the film, in HSE06, which shifts its levels with depth."], "members": [{"member": "7.9 Å into the In₀.₅Ga₀.₅As from interface 1, the upper cation-terminated (001) face of In₀.₅Ga₀.₅As under Al₂O₃ (at As57, which was bonded to two Ga and two In)", "note": "In HSE06's charge −3 a neighbouring In has moved into the vacant site and left its own, which makes another defect. So a level between such a charge and another joins two different defects. A cell of twice the area moves HSE06's energy of charge −1 by +0.28 eV and −3 by +0.22 eV, so the values aren't converged to better than that.", "HSE06": 2.2, "HISS": 2.44, "r²SCAN": 2.39}, {"member": "4.9 Å into the In₀.₅Ga₀.₅As from interface 1, the upper cation-terminated (001) face of In₀.₅Ga₀.₅As under Al₂O₃ (at As75, which was bonded to two Ga and two In)", "note": "In HSE06's charge −3 a neighbouring In has moved into the vacant site and left its own, which makes another defect. So a level between such a charge and another joins two different defects. In HSE06 these atoms have left their sites in the clean stack, by up to 1.5 Å: in charge −2, In67. The energies and levels of such a charge include that rearrangement. In charge 0 and −3 the atoms ended in different forms in HSE06 and r²SCAN, so part of their difference is one of structure. In HSE06's charge +1 and 0 the stack has rebonded well beyond the defect, and an atom over 5 Å away has moved by over 1 Å. Its energy and levels include that rearrangement. A cell of twice the area moves HSE06's energy of charge 0 by +0.15 eV, so the values aren't converged to better than that. In a cell of twice the area, charge +3 and +2 relaxed to other bonds, which is part of its change there.", "HSE06": 2.14, "HISS": 2.28, "r²SCAN": 2.37}, {"member": "2.0 Å into the In₀.₅Ga₀.₅As from interface 1, the upper cation-terminated (001) face of In₀.₅Ga₀.₅As under Al₂O₃ (at As89, which was bonded to two Ga and two In)", "note": "In HSE06 these atoms have left their sites in the clean stack, by up to 1.9 Å: in charge +1, 0, −1, −2 and −3, In99. The energies and levels of such a charge include that rearrangement. A cell of twice the area moves HSE06's energy of charge 0 by +0.16 eV, −1 by +0.28 eV and −3 by +0.15 eV, so the values aren't converged to better than that.", "HSE06": 0.95, "HISS": 1.04, "r²SCAN": 1.27}], "agreement": {"margin": 0.05, "all methods": {"on_each_member's_sign": {"agree": 3, "disagree": 0}, "on_each_pair's_order": {"agree": 2, "disagree": 0, "too_close_to_tell": 1}}, "HISS against HSE06": {"on_each_member's_sign": {"agree": 3, "disagree": 0}, "on_each_pair's_order": {"agree": 3, "disagree": 0}, "mean_difference": 0.157, "mean_absolute_difference_as_percent_of_the_mean_size": 8.9, "mean_absolute_difference_in_changes_between_members_as_percent_of_their_mean_size": 12.0}, "r²SCAN against HSE06": {"on_each_member's_sign": {"agree": 3, "disagree": 0}, "on_each_pair's_order": {"agree": 2, "disagree": 0, "too_close_to_tell": 1}, "mean_difference": 0.247, "mean_absolute_difference_as_percent_of_the_mean_size": 14.0, "mean_absolute_difference_in_changes_between_members_as_percent_of_their_mean_size": 10.4}}}, {"quantity": "the formation energy of charge 0, in eV, with atoms exchanged with their elements", "methods_and_checks": ["Plane-wave PAW DFT, with waves that fade out about a cutoff of 510 eV and end at 561, the one k-point (¼, ¼, ¼) and 0.01 eV of Gaussian smearing. The meta-GGA r²SCAN and the screened hybrid HSE06 each relaxed all the atoms, at a fixed lattice. Each cell is a periodic stack of 200 to 350 atoms or so, and a charge's images are corrected for in a model of layered dielectrics. Each charge has the lowest form that a search found near that site with the charge kept at the defect. Where a level lies outside the stack's gap, one of its charges is only metastable, and may lie several eV over a form that gives its carrier to the bands. A layer's band edges are calculated apart, in the same functional on a k-mesh, and lined up by the potential at its inner atoms. They are the bulk material's, and lack a thin layer's confinement, though a monolayer's are those of the lone sheet. A crystal's have r²SCAN's shift from spin–orbit coupling, which nothing else has, and a glass's lie in the tails of its bands. Against 10 measured levels of dangling bonds at Si and SiC under SiO₂, HSE06 was 0.58 eV off on average (28% of the gap). That failed our check, as it did no better between like cases than predicting no change. On Si its +1/0 levels were on average 0.31 eV too low (28%), and its 0/−1 levels 0.13 eV too high (12%). On SiC those of a C adatom over a second-layer C, which may not be the measured centre, were 2.01 eV too high (62%). Against 46 measured levels of main-group defects in bulk crystals, placed in the middle of such stacks' channels, HSE06 gave a value for 43, and was 0.13 eV off on average (7% of the gap). That missed our marks, but beat predicting no change between like cases. Against 24 measured levels of transition metals placed likewise, HSE06 was 0.18 eV off on average (13% of the gap). That passed our check. Against 9 measured levels in insulators, which are less surely assigned, HSE06 gave a value for 7, and was 0.54 eV off on average (8% of the insulator's calculated gap), mostly too low. That missed our marks, but beat predicting no change between like cases. Against 36 measured valence offsets at insulators, HSE06 was 0.73 eV off on average (36% of their size), mostly too low. That missed our marks, but beat predicting no change between like cases. HSE06's isotropic hyperfine couplings were a median of 22% from 9 measured ones. That missed our marks, but beat predicting no change between like cases. On Al₂O₃ on cation-terminated In₀.₅Ga₀.₅As(001): The disorder of so small a cell leaves a built-in field of about 0.5 V/nm in the film, in HSE06, which shifts its levels with depth."], "members": [{"member": "7.9 Å into the In₀.₅Ga₀.₅As from interface 1, the upper cation-terminated (001) face of In₀.₅Ga₀.₅As under Al₂O₃ (at As57, which was bonded to two Ga and two In)", "note": "In HSE06's charge −3 a neighbouring In has moved into the vacant site and left its own, which makes another defect. So a level between such a charge and another joins two different defects. A cell of twice the area moves HSE06's energy of charge −1 by +0.28 eV and −3 by +0.22 eV, so the values aren't converged to better than that.", "HSE06": 2.96, "HISS": 3.41, "r²SCAN": 2.88}, {"member": "4.9 Å into the In₀.₅Ga₀.₅As from interface 1, the upper cation-terminated (001) face of In₀.₅Ga₀.₅As under Al₂O₃ (at As75, which was bonded to two Ga and two In)", "note": "In HSE06's charge −3 a neighbouring In has moved into the vacant site and left its own, which makes another defect. So a level between such a charge and another joins two different defects. In HSE06 these atoms have left their sites in the clean stack, by up to 1.5 Å: in charge −2, In67. The energies and levels of such a charge include that rearrangement. In charge 0 and −3 the atoms ended in different forms in HSE06 and r²SCAN, so part of their difference is one of structure. In HSE06's charge +1 and 0 the stack has rebonded well beyond the defect, and an atom over 5 Å away has moved by over 1 Å. Its energy and levels include that rearrangement. A cell of twice the area moves HSE06's energy of charge 0 by +0.15 eV, so the values aren't converged to better than that. In a cell of twice the area, charge +3 and +2 relaxed to other bonds, which is part of its change there.", "HSE06": 2.98, "HISS": 3.35, "r²SCAN": 2.92}, {"member": "2.0 Å into the In₀.₅Ga₀.₅As from interface 1, the upper cation-terminated (001) face of In₀.₅Ga₀.₅As under Al₂O₃ (at As89, which was bonded to two Ga and two In)", "note": "In HSE06 these atoms have left their sites in the clean stack, by up to 1.9 Å: in charge +1, 0, −1, −2 and −3, In99. The energies and levels of such a charge include that rearrangement. A cell of twice the area moves HSE06's energy of charge 0 by +0.16 eV, −1 by +0.28 eV and −3 by +0.15 eV, so the values aren't converged to better than that.", "HSE06": 1.68, "HISS": 1.97, "r²SCAN": 1.71}], "agreement": {"margin": 0.05, "all methods": {"on_each_member's_sign": {"agree": 3, "disagree": 0}, "on_each_pair's_order": {"agree": 2, "disagree": 0, "too_close_to_tell": 1}}, "HISS against HSE06": {"on_each_member's_sign": {"agree": 3, "disagree": 0}, "on_each_pair's_order": {"agree": 2, "disagree": 0, "too_close_to_tell": 1}, "mean_difference": 0.37, "mean_absolute_difference_as_percent_of_the_mean_size": 14.6, "mean_absolute_difference_in_changes_between_members_as_percent_of_their_mean_size": 12.3}, "r²SCAN against HSE06": {"on_each_member's_sign": {"agree": 3, "disagree": 0}, "on_each_pair's_order": {"agree": 2, "disagree": 0, "too_close_to_tell": 1}, "mean_difference": -0.0367, "mean_absolute_difference_as_percent_of_the_mean_size": 2.2, "mean_absolute_difference_in_changes_between_members_as_percent_of_their_mean_size": 8.5}}}, {"quantity": "the formation energy of charge −1, in eV, with atoms exchanged with their elements and the Fermi level at the valence edge of In₀.₅Ga₀.₅As", "methods_and_checks": ["Plane-wave PAW DFT, with waves that fade out about a cutoff of 510 eV and end at 561, the one k-point (¼, ¼, ¼) and 0.01 eV of Gaussian smearing. The meta-GGA r²SCAN and the screened hybrid HSE06 each relaxed all the atoms, at a fixed lattice. Each cell is a periodic stack of 200 to 350 atoms or so, and a charge's images are corrected for in a model of layered dielectrics. Each charge has the lowest form that a search found near that site with the charge kept at the defect. Where a level lies outside the stack's gap, one of its charges is only metastable, and may lie several eV over a form that gives its carrier to the bands. A layer's band edges are calculated apart, in the same functional on a k-mesh, and lined up by the potential at its inner atoms. They are the bulk material's, and lack a thin layer's confinement, though a monolayer's are those of the lone sheet. A crystal's have r²SCAN's shift from spin–orbit coupling, which nothing else has, and a glass's lie in the tails of its bands. Against 10 measured levels of dangling bonds at Si and SiC under SiO₂, HSE06 was 0.58 eV off on average (28% of the gap). That failed our check, as it did no better between like cases than predicting no change. On Si its +1/0 levels were on average 0.31 eV too low (28%), and its 0/−1 levels 0.13 eV too high (12%). On SiC those of a C adatom over a second-layer C, which may not be the measured centre, were 2.01 eV too high (62%). Against 46 measured levels of main-group defects in bulk crystals, placed in the middle of such stacks' channels, HSE06 gave a value for 43, and was 0.13 eV off on average (7% of the gap). That missed our marks, but beat predicting no change between like cases. Against 24 measured levels of transition metals placed likewise, HSE06 was 0.18 eV off on average (13% of the gap). That passed our check. Against 9 measured levels in insulators, which are less surely assigned, HSE06 gave a value for 7, and was 0.54 eV off on average (8% of the insulator's calculated gap), mostly too low. That missed our marks, but beat predicting no change between like cases. Against 36 measured valence offsets at insulators, HSE06 was 0.73 eV off on average (36% of their size), mostly too low. That missed our marks, but beat predicting no change between like cases. HSE06's isotropic hyperfine couplings were a median of 22% from 9 measured ones. That missed our marks, but beat predicting no change between like cases. On Al₂O₃ on cation-terminated In₀.₅Ga₀.₅As(001): The disorder of so small a cell leaves a built-in field of about 0.5 V/nm in the film, in HSE06, which shifts its levels with depth."], "members": [{"member": "7.9 Å into the In₀.₅Ga₀.₅As from interface 1, the upper cation-terminated (001) face of In₀.₅Ga₀.₅As under Al₂O₃ (at As57, which was bonded to two Ga and two In)", "note": "In HSE06's charge −3 a neighbouring In has moved into the vacant site and left its own, which makes another defect. So a level between such a charge and another joins two different defects. A cell of twice the area moves HSE06's energy of charge −1 by +0.28 eV and −3 by +0.22 eV, so the values aren't converged to better than that.", "HSE06": 3.63, "HISS": 4.35, "r²SCAN": 3.34}, {"member": "4.9 Å into the In₀.₅Ga₀.₅As from interface 1, the upper cation-terminated (001) face of In₀.₅Ga₀.₅As under Al₂O₃ (at As75, which was bonded to two Ga and two In)", "note": "In HSE06's charge −3 a neighbouring In has moved into the vacant site and left its own, which makes another defect. So a level between such a charge and another joins two different defects. In HSE06 these atoms have left their sites in the clean stack, by up to 1.5 Å: in charge −2, In67. The energies and levels of such a charge include that rearrangement. In charge 0 and −3 the atoms ended in different forms in HSE06 and r²SCAN, so part of their difference is one of structure. In HSE06's charge +1 and 0 the stack has rebonded well beyond the defect, and an atom over 5 Å away has moved by over 1 Å. Its energy and levels include that rearrangement. A cell of twice the area moves HSE06's energy of charge 0 by +0.15 eV, so the values aren't converged to better than that. In a cell of twice the area, charge +3 and +2 relaxed to other bonds, which is part of its change there.", "HSE06": 3.67, "HISS": 4.37, "r²SCAN": 3.37}, {"member": "2.0 Å into the In₀.₅Ga₀.₅As from interface 1, the upper cation-terminated (001) face of In₀.₅Ga₀.₅As under Al₂O₃ (at As89, which was bonded to two Ga and two In)", "note": "In HSE06 these atoms have left their sites in the clean stack, by up to 1.9 Å: in charge +1, 0, −1, −2 and −3, In99. The energies and levels of such a charge include that rearrangement. A cell of twice the area moves HSE06's energy of charge 0 by +0.16 eV, −1 by +0.28 eV and −3 by +0.15 eV, so the values aren't converged to better than that.", "HSE06": 2.41, "HISS": 2.96, "r²SCAN": 2.2}], "agreement": {"margin": 0.05, "all methods": {"on_each_member's_sign": {"agree": 3, "disagree": 0}, "on_each_pair's_order": {"agree": 2, "disagree": 0, "too_close_to_tell": 1}}, "HISS against HSE06": {"on_each_member's_sign": {"agree": 3, "disagree": 0}, "on_each_pair's_order": {"agree": 2, "disagree": 0, "too_close_to_tell": 1}, "mean_difference": 0.657, "mean_absolute_difference_as_percent_of_the_mean_size": 20.3, "mean_absolute_difference_in_changes_between_members_as_percent_of_their_mean_size": 13.5}, "r²SCAN against HSE06": {"on_each_member's_sign": {"agree": 3, "disagree": 0}, "on_each_pair's_order": {"agree": 2, "disagree": 0, "too_close_to_tell": 1}, "mean_difference": -0.267, "mean_absolute_difference_as_percent_of_the_mean_size": 8.2, "mean_absolute_difference_in_changes_between_members_as_percent_of_their_mean_size": 7.1}}}, {"quantity": "the formation energy of charge −2, in eV, with atoms exchanged with their elements and the Fermi level at the valence edge of In₀.₅Ga₀.₅As", "methods_and_checks": ["Plane-wave PAW DFT, with waves that fade out about a cutoff of 510 eV and end at 561, the one k-point (¼, ¼, ¼) and 0.01 eV of Gaussian smearing. The meta-GGA r²SCAN and the screened hybrid HSE06 each relaxed all the atoms, at a fixed lattice. Each cell is a periodic stack of 200 to 350 atoms or so, and a charge's images are corrected for in a model of layered dielectrics. Each charge has the lowest form that a search found near that site with the charge kept at the defect. Where a level lies outside the stack's gap, one of its charges is only metastable, and may lie several eV over a form that gives its carrier to the bands. A layer's band edges are calculated apart, in the same functional on a k-mesh, and lined up by the potential at its inner atoms. They are the bulk material's, and lack a thin layer's confinement, though a monolayer's are those of the lone sheet. A crystal's have r²SCAN's shift from spin–orbit coupling, which nothing else has, and a glass's lie in the tails of its bands. Against 10 measured levels of dangling bonds at Si and SiC under SiO₂, HSE06 was 0.58 eV off on average (28% of the gap). That failed our check, as it did no better between like cases than predicting no change. On Si its +1/0 levels were on average 0.31 eV too low (28%), and its 0/−1 levels 0.13 eV too high (12%). On SiC those of a C adatom over a second-layer C, which may not be the measured centre, were 2.01 eV too high (62%). Against 46 measured levels of main-group defects in bulk crystals, placed in the middle of such stacks' channels, HSE06 gave a value for 43, and was 0.13 eV off on average (7% of the gap). That missed our marks, but beat predicting no change between like cases. Against 24 measured levels of transition metals placed likewise, HSE06 was 0.18 eV off on average (13% of the gap). That passed our check. Against 9 measured levels in insulators, which are less surely assigned, HSE06 gave a value for 7, and was 0.54 eV off on average (8% of the insulator's calculated gap), mostly too low. That missed our marks, but beat predicting no change between like cases. Against 36 measured valence offsets at insulators, HSE06 was 0.73 eV off on average (36% of their size), mostly too low. That missed our marks, but beat predicting no change between like cases. HSE06's isotropic hyperfine couplings were a median of 22% from 9 measured ones. That missed our marks, but beat predicting no change between like cases. On Al₂O₃ on cation-terminated In₀.₅Ga₀.₅As(001): The disorder of so small a cell leaves a built-in field of about 0.5 V/nm in the film, in HSE06, which shifts its levels with depth."], "members": [{"member": "7.9 Å into the In₀.₅Ga₀.₅As from interface 1, the upper cation-terminated (001) face of In₀.₅Ga₀.₅As under Al₂O₃ (at As57, which was bonded to two Ga and two In)", "note": "In HSE06's charge −3 a neighbouring In has moved into the vacant site and left its own, which makes another defect. So a level between such a charge and another joins two different defects. A cell of twice the area moves HSE06's energy of charge −1 by +0.28 eV and −3 by +0.22 eV, so the values aren't converged to better than that.", "HSE06": 4.78, "HISS": 5.74, "r²SCAN": 4.2}, {"member": "4.9 Å into the In₀.₅Ga₀.₅As from interface 1, the upper cation-terminated (001) face of In₀.₅Ga₀.₅As under Al₂O₃ (at As75, which was bonded to two Ga and two In)", "note": "In HSE06's charge −3 a neighbouring In has moved into the vacant site and left its own, which makes another defect. So a level between such a charge and another joins two different defects. In HSE06 these atoms have left their sites in the clean stack, by up to 1.5 Å: in charge −2, In67. The energies and levels of such a charge include that rearrangement. In charge 0 and −3 the atoms ended in different forms in HSE06 and r²SCAN, so part of their difference is one of structure. In HSE06's charge +1 and 0 the stack has rebonded well beyond the defect, and an atom over 5 Å away has moved by over 1 Å. Its energy and levels include that rearrangement. A cell of twice the area moves HSE06's energy of charge 0 by +0.15 eV, so the values aren't converged to better than that. In a cell of twice the area, charge +3 and +2 relaxed to other bonds, which is part of its change there.", "HSE06": 4.84, "HISS": 5.77, "r²SCAN": 4.25}, {"member": "2.0 Å into the In₀.₅Ga₀.₅As from interface 1, the upper cation-terminated (001) face of In₀.₅Ga₀.₅As under Al₂O₃ (at As89, which was bonded to two Ga and two In)", "note": "In HSE06 these atoms have left their sites in the clean stack, by up to 1.9 Å: in charge +1, 0, −1, −2 and −3, In99. The energies and levels of such a charge include that rearrangement. A cell of twice the area moves HSE06's energy of charge 0 by +0.16 eV, −1 by +0.28 eV and −3 by +0.15 eV, so the values aren't converged to better than that.", "HSE06": 4.07, "HISS": 4.87, "r²SCAN": 3.57}], "agreement": {"margin": 0.05, "all methods": {"on_each_member's_sign": {"agree": 3, "disagree": 0}, "on_each_pair's_order": {"agree": 2, "disagree": 0, "too_close_to_tell": 1}}, "HISS against HSE06": {"on_each_member's_sign": {"agree": 3, "disagree": 0}, "on_each_pair's_order": {"agree": 2, "disagree": 0, "too_close_to_tell": 1}, "mean_difference": 0.897, "mean_absolute_difference_as_percent_of_the_mean_size": 19.6, "mean_absolute_difference_in_changes_between_members_as_percent_of_their_mean_size": 20.8}, "r²SCAN against HSE06": {"on_each_member's_sign": {"agree": 3, "disagree": 0}, "on_each_pair's_order": {"agree": 2, "disagree": 0, "too_close_to_tell": 1}, "mean_difference": -0.557, "mean_absolute_difference_as_percent_of_the_mean_size": 12.2, "mean_absolute_difference_in_changes_between_members_as_percent_of_their_mean_size": 11.7}}}, {"quantity": "the formation energy of charge −3, in eV, with atoms exchanged with their elements and the Fermi level at the valence edge of In₀.₅Ga₀.₅As", "methods_and_checks": ["Plane-wave PAW DFT, with waves that fade out about a cutoff of 510 eV and end at 561, the one k-point (¼, ¼, ¼) and 0.01 eV of Gaussian smearing. The meta-GGA r²SCAN and the screened hybrid HSE06 each relaxed all the atoms, at a fixed lattice. Each cell is a periodic stack of 200 to 350 atoms or so, and a charge's images are corrected for in a model of layered dielectrics. Each charge has the lowest form that a search found near that site with the charge kept at the defect. Where a level lies outside the stack's gap, one of its charges is only metastable, and may lie several eV over a form that gives its carrier to the bands. A layer's band edges are calculated apart, in the same functional on a k-mesh, and lined up by the potential at its inner atoms. They are the bulk material's, and lack a thin layer's confinement, though a monolayer's are those of the lone sheet. A crystal's have r²SCAN's shift from spin–orbit coupling, which nothing else has, and a glass's lie in the tails of its bands. Against 10 measured levels of dangling bonds at Si and SiC under SiO₂, HSE06 was 0.58 eV off on average (28% of the gap). That failed our check, as it did no better between like cases than predicting no change. On Si its +1/0 levels were on average 0.31 eV too low (28%), and its 0/−1 levels 0.13 eV too high (12%). On SiC those of a C adatom over a second-layer C, which may not be the measured centre, were 2.01 eV too high (62%). Against 46 measured levels of main-group defects in bulk crystals, placed in the middle of such stacks' channels, HSE06 gave a value for 43, and was 0.13 eV off on average (7% of the gap). That missed our marks, but beat predicting no change between like cases. Against 24 measured levels of transition metals placed likewise, HSE06 was 0.18 eV off on average (13% of the gap). That passed our check. Against 9 measured levels in insulators, which are less surely assigned, HSE06 gave a value for 7, and was 0.54 eV off on average (8% of the insulator's calculated gap), mostly too low. That missed our marks, but beat predicting no change between like cases. Against 36 measured valence offsets at insulators, HSE06 was 0.73 eV off on average (36% of their size), mostly too low. That missed our marks, but beat predicting no change between like cases. HSE06's isotropic hyperfine couplings were a median of 22% from 9 measured ones. That missed our marks, but beat predicting no change between like cases. On Al₂O₃ on cation-terminated In₀.₅Ga₀.₅As(001): The disorder of so small a cell leaves a built-in field of about 0.5 V/nm in the film, in HSE06, which shifts its levels with depth."], "members": [{"member": "7.9 Å into the In₀.₅Ga₀.₅As from interface 1, the upper cation-terminated (001) face of In₀.₅Ga₀.₅As under Al₂O₃ (at As57, which was bonded to two Ga and two In)", "note": "In HSE06's charge −3 a neighbouring In has moved into the vacant site and left its own, which makes another defect. So a level between such a charge and another joins two different defects. A cell of twice the area moves HSE06's energy of charge −1 by +0.28 eV and −3 by +0.22 eV, so the values aren't converged to better than that.", "HSE06": 5.76, "HISS": 6.88, "r²SCAN": 4.98}, {"member": "4.9 Å into the In₀.₅Ga₀.₅As from interface 1, the upper cation-terminated (001) face of In₀.₅Ga₀.₅As under Al₂O₃ (at As75, which was bonded to two Ga and two In)", "note": "In HSE06's charge −3 a neighbouring In has moved into the vacant site and left its own, which makes another defect. So a level between such a charge and another joins two different defects. In HSE06 these atoms have left their sites in the clean stack, by up to 1.5 Å: in charge −2, In67. The energies and levels of such a charge include that rearrangement. In charge 0 and −3 the atoms ended in different forms in HSE06 and r²SCAN, so part of their difference is one of structure. In HSE06's charge +1 and 0 the stack has rebonded well beyond the defect, and an atom over 5 Å away has moved by over 1 Å. Its energy and levels include that rearrangement. A cell of twice the area moves HSE06's energy of charge 0 by +0.15 eV, so the values aren't converged to better than that. In a cell of twice the area, charge +3 and +2 relaxed to other bonds, which is part of its change there.", "HSE06": 5.95, "HISS": 7.03, "r²SCAN": 5.15}, {"member": "2.0 Å into the In₀.₅Ga₀.₅As from interface 1, the upper cation-terminated (001) face of In₀.₅Ga₀.₅As under Al₂O₃ (at As89, which was bonded to two Ga and two In)", "note": "In HSE06 these atoms have left their sites in the clean stack, by up to 1.9 Å: in charge +1, 0, −1, −2 and −3, In99. The energies and levels of such a charge include that rearrangement. A cell of twice the area moves HSE06's energy of charge 0 by +0.16 eV, −1 by +0.28 eV and −3 by +0.15 eV, so the values aren't converged to better than that.", "HSE06": 5.34, "HISS": 6.41, "r²SCAN": 4.53}], "agreement": {"margin": 0.05, "all methods": {"on_each_member's_sign": {"agree": 3, "disagree": 0}, "on_each_pair's_order": {"agree": 3, "disagree": 0}}, "HISS against HSE06": {"on_each_member's_sign": {"agree": 3, "disagree": 0}, "on_each_pair's_order": {"agree": 3, "disagree": 0}, "mean_difference": 1.09, "mean_absolute_difference_as_percent_of_the_mean_size": 19.2, "mean_absolute_difference_in_changes_between_members_as_percent_of_their_mean_size": 8.2}, "r²SCAN against HSE06": {"on_each_member's_sign": {"agree": 3, "disagree": 0}, "on_each_pair's_order": {"agree": 3, "disagree": 0}, "mean_difference": -0.797, "mean_absolute_difference_as_percent_of_the_mean_size": 14.0, "mean_absolute_difference_in_changes_between_members_as_percent_of_their_mean_size": 4.9}}}, {"quantity": "the level +3/+2, in eV over the valence edge of In₀.₅Ga₀.₅As", "methods_and_checks": ["Plane-wave PAW DFT, with waves that fade out about a cutoff of 510 eV and end at 561, the one k-point (¼, ¼, ¼) and 0.01 eV of Gaussian smearing. The meta-GGA r²SCAN and the screened hybrid HSE06 each relaxed all the atoms, at a fixed lattice. Each cell is a periodic stack of 200 to 350 atoms or so, and a charge's images are corrected for in a model of layered dielectrics. Each charge has the lowest form that a search found near that site with the charge kept at the defect. Where a level lies outside the stack's gap, one of its charges is only metastable, and may lie several eV over a form that gives its carrier to the bands. A layer's band edges are calculated apart, in the same functional on a k-mesh, and lined up by the potential at its inner atoms. They are the bulk material's, and lack a thin layer's confinement, though a monolayer's are those of the lone sheet. A crystal's have r²SCAN's shift from spin–orbit coupling, which nothing else has, and a glass's lie in the tails of its bands. Against 10 measured levels of dangling bonds at Si and SiC under SiO₂, HSE06 was 0.58 eV off on average (28% of the gap). That failed our check, as it did no better between like cases than predicting no change. On Si its +1/0 levels were on average 0.31 eV too low (28%), and its 0/−1 levels 0.13 eV too high (12%). On SiC those of a C adatom over a second-layer C, which may not be the measured centre, were 2.01 eV too high (62%). Against 46 measured levels of main-group defects in bulk crystals, placed in the middle of such stacks' channels, HSE06 gave a value for 43, and was 0.13 eV off on average (7% of the gap). That missed our marks, but beat predicting no change between like cases. Against 24 measured levels of transition metals placed likewise, HSE06 was 0.18 eV off on average (13% of the gap). That passed our check. Against 9 measured levels in insulators, which are less surely assigned, HSE06 gave a value for 7, and was 0.54 eV off on average (8% of the insulator's calculated gap), mostly too low. That missed our marks, but beat predicting no change between like cases. Against 36 measured valence offsets at insulators, HSE06 was 0.73 eV off on average (36% of their size), mostly too low. That missed our marks, but beat predicting no change between like cases. HSE06's isotropic hyperfine couplings were a median of 22% from 9 measured ones. That missed our marks, but beat predicting no change between like cases. On Al₂O₃ on cation-terminated In₀.₅Ga₀.₅As(001): The disorder of so small a cell leaves a built-in field of about 0.5 V/nm in the film, in HSE06, which shifts its levels with depth."], "members": [{"member": "4.9 Å into the In₀.₅Ga₀.₅As from interface 1, the upper cation-terminated (001) face of In₀.₅Ga₀.₅As under Al₂O₃ (at As75, which was bonded to two Ga and two In)", "note": "In HSE06 these two charges are never the lowest together. In HSE06's charge −3 a neighbouring In has moved into the vacant site and left its own, which makes another defect. So a level between such a charge and another joins two different defects. In HSE06 these atoms have left their sites in the clean stack, by up to 1.5 Å: in charge −2, In67. The energies and levels of such a charge include that rearrangement. In charge 0 and −3 the atoms ended in different forms in HSE06 and r²SCAN, so part of their difference is one of structure. In HSE06's charge +1 and 0 the stack has rebonded well beyond the defect, and an atom over 5 Å away has moved by over 1 Å. Its energy and levels include that rearrangement. A cell of twice the area moves HSE06's energy of charge 0 by +0.15 eV, so the values aren't converged to better than that. In a cell of twice the area, charge +3 and +2 relaxed to other bonds, which is part of its change there.", "HSE06": 0.03, "HISS": 0.2, "TASK": -0.37, "r²SCAN": -0.25}, {"member": "2.0 Å into the In₀.₅Ga₀.₅As from interface 1, the upper cation-terminated (001) face of In₀.₅Ga₀.₅As under Al₂O₃ (at As89, which was bonded to two Ga and two In)", "note": "In HSE06 these two charges are never the lowest together. In HSE06 these atoms have left their sites in the clean stack, by up to 1.9 Å: in charge +1, 0, −1, −2 and −3, In99. The energies and levels of such a charge include that rearrangement. A cell of twice the area moves HSE06's energy of charge 0 by +0.16 eV, −1 by +0.28 eV and −3 by +0.15 eV, so the values aren't converged to better than that.", "HSE06": 0.21, "HISS": 0.36, "TASK": -0.17, "r²SCAN": -0.05}], "agreement": {"margin": 0.05, "HISS against HSE06": {"on_each_member's_sign": {"agree": 1, "disagree": 0, "too_close_to_tell": 1}, "on_each_pair's_order": {"agree": 1, "disagree": 0}, "mean_difference": 0.16, "mean_absolute_difference_as_percent_of_the_mean_size": 133.3, "mean_absolute_difference_in_changes_between_members_as_percent_of_their_mean_size": 11.1}, "TASK against HSE06": {"on_each_member's_sign": {"agree": 0, "disagree": 1, "too_close_to_tell": 1}, "on_each_pair's_order": {"agree": 1, "disagree": 0}, "mean_difference": -0.39, "mean_absolute_difference_as_percent_of_the_mean_size": 325.0, "mean_absolute_difference_in_changes_between_members_as_percent_of_their_mean_size": 11.1}, "r²SCAN against HSE06": {"on_each_member's_sign": {"agree": 0, "disagree": 0, "too_close_to_tell": 2}, "on_each_pair's_order": {"agree": 1, "disagree": 0}, "mean_difference": -0.27, "mean_absolute_difference_as_percent_of_the_mean_size": 225.0, "mean_absolute_difference_in_changes_between_members_as_percent_of_their_mean_size": 11.1}}}, {"quantity": "the level +3/+1, in eV over the valence edge of In₀.₅Ga₀.₅As", "methods_and_checks": ["Plane-wave PAW DFT, with waves that fade out about a cutoff of 510 eV and end at 561, the one k-point (¼, ¼, ¼) and 0.01 eV of Gaussian smearing. The meta-GGA r²SCAN and the screened hybrid HSE06 each relaxed all the atoms, at a fixed lattice. Each cell is a periodic stack of 200 to 350 atoms or so, and a charge's images are corrected for in a model of layered dielectrics. Each charge has the lowest form that a search found near that site with the charge kept at the defect. Where a level lies outside the stack's gap, one of its charges is only metastable, and may lie several eV over a form that gives its carrier to the bands. A layer's band edges are calculated apart, in the same functional on a k-mesh, and lined up by the potential at its inner atoms. They are the bulk material's, and lack a thin layer's confinement, though a monolayer's are those of the lone sheet. A crystal's have r²SCAN's shift from spin–orbit coupling, which nothing else has, and a glass's lie in the tails of its bands. Against 10 measured levels of dangling bonds at Si and SiC under SiO₂, HSE06 was 0.58 eV off on average (28% of the gap). That failed our check, as it did no better between like cases than predicting no change. On Si its +1/0 levels were on average 0.31 eV too low (28%), and its 0/−1 levels 0.13 eV too high (12%). On SiC those of a C adatom over a second-layer C, which may not be the measured centre, were 2.01 eV too high (62%). Against 46 measured levels of main-group defects in bulk crystals, placed in the middle of such stacks' channels, HSE06 gave a value for 43, and was 0.13 eV off on average (7% of the gap). That missed our marks, but beat predicting no change between like cases. Against 24 measured levels of transition metals placed likewise, HSE06 was 0.18 eV off on average (13% of the gap). That passed our check. Against 9 measured levels in insulators, which are less surely assigned, HSE06 gave a value for 7, and was 0.54 eV off on average (8% of the insulator's calculated gap), mostly too low. That missed our marks, but beat predicting no change between like cases. Against 36 measured valence offsets at insulators, HSE06 was 0.73 eV off on average (36% of their size), mostly too low. That missed our marks, but beat predicting no change between like cases. HSE06's isotropic hyperfine couplings were a median of 22% from 9 measured ones. That missed our marks, but beat predicting no change between like cases. On Al₂O₃ on cation-terminated In₀.₅Ga₀.₅As(001): The disorder of so small a cell leaves a built-in field of about 0.5 V/nm in the film, in HSE06, which shifts its levels with depth."], "members": [{"member": "4.9 Å into the In₀.₅Ga₀.₅As from interface 1, the upper cation-terminated (001) face of In₀.₅Ga₀.₅As under Al₂O₃ (at As75, which was bonded to two Ga and two In)", "note": "In HSE06's charge −3 a neighbouring In has moved into the vacant site and left its own, which makes another defect. So a level between such a charge and another joins two different defects. In HSE06 these atoms have left their sites in the clean stack, by up to 1.5 Å: in charge −2, In67. The energies and levels of such a charge include that rearrangement. In charge 0 and −3 the atoms ended in different forms in HSE06 and r²SCAN, so part of their difference is one of structure. In HSE06's charge +1 and 0 the stack has rebonded well beyond the defect, and an atom over 5 Å away has moved by over 1 Å. Its energy and levels include that rearrangement. A cell of twice the area moves HSE06's energy of charge 0 by +0.15 eV, so the values aren't converged to better than that. In a cell of twice the area, charge +3 and +2 relaxed to other bonds, which is part of its change there.", "HSE06": -0.27, "HISS": -0.1, "TASK": -0.61, "r²SCAN": -0.48}, {"member": "2.0 Å into the In₀.₅Ga₀.₅As from interface 1, the upper cation-terminated (001) face of In₀.₅Ga₀.₅As under Al₂O₃ (at As89, which was bonded to two Ga and two In)", "note": "In HSE06 these atoms have left their sites in the clean stack, by up to 1.9 Å: in charge +1, 0, −1, −2 and −3, In99. The energies and levels of such a charge include that rearrangement. A cell of twice the area moves HSE06's energy of charge 0 by +0.16 eV, −1 by +0.28 eV and −3 by +0.15 eV, so the values aren't converged to better than that.", "HSE06": -0.4, "HISS": -0.27, "TASK": -0.74, "r²SCAN": -0.62}], "agreement": {"margin": 0.05, "HISS against HSE06": {"on_each_member's_sign": {"agree": 2, "disagree": 0}, "on_each_pair's_order": {"agree": 1, "disagree": 0}, "mean_difference": 0.15, "mean_absolute_difference_as_percent_of_the_mean_size": 44.8, "mean_absolute_difference_in_changes_between_members_as_percent_of_their_mean_size": 30.8}, "TASK against HSE06": {"on_each_member's_sign": {"agree": 2, "disagree": 0}, "on_each_pair's_order": {"agree": 1, "disagree": 0}, "mean_difference": -0.34, "mean_absolute_difference_as_percent_of_the_mean_size": 101.5, "mean_absolute_difference_in_changes_between_members_as_percent_of_their_mean_size": 0.0}, "r²SCAN against HSE06": {"on_each_member's_sign": {"agree": 2, "disagree": 0}, "on_each_pair's_order": {"agree": 1, "disagree": 0}, "mean_difference": -0.215, "mean_absolute_difference_as_percent_of_the_mean_size": 64.2, "mean_absolute_difference_in_changes_between_members_as_percent_of_their_mean_size": 7.7}}}, {"quantity": "the level +2/+1, in eV over the valence edge of In₀.₅Ga₀.₅As", "methods_and_checks": ["Plane-wave PAW DFT, with waves that fade out about a cutoff of 510 eV and end at 561, the one k-point (¼, ¼, ¼) and 0.01 eV of Gaussian smearing. The meta-GGA r²SCAN and the screened hybrid HSE06 each relaxed all the atoms, at a fixed lattice. Each cell is a periodic stack of 200 to 350 atoms or so, and a charge's images are corrected for in a model of layered dielectrics. Each charge has the lowest form that a search found near that site with the charge kept at the defect. Where a level lies outside the stack's gap, one of its charges is only metastable, and may lie several eV over a form that gives its carrier to the bands. A layer's band edges are calculated apart, in the same functional on a k-mesh, and lined up by the potential at its inner atoms. They are the bulk material's, and lack a thin layer's confinement, though a monolayer's are those of the lone sheet. A crystal's have r²SCAN's shift from spin–orbit coupling, which nothing else has, and a glass's lie in the tails of its bands. Against 10 measured levels of dangling bonds at Si and SiC under SiO₂, HSE06 was 0.58 eV off on average (28% of the gap). That failed our check, as it did no better between like cases than predicting no change. On Si its +1/0 levels were on average 0.31 eV too low (28%), and its 0/−1 levels 0.13 eV too high (12%). On SiC those of a C adatom over a second-layer C, which may not be the measured centre, were 2.01 eV too high (62%). Against 46 measured levels of main-group defects in bulk crystals, placed in the middle of such stacks' channels, HSE06 gave a value for 43, and was 0.13 eV off on average (7% of the gap). That missed our marks, but beat predicting no change between like cases. Against 24 measured levels of transition metals placed likewise, HSE06 was 0.18 eV off on average (13% of the gap). That passed our check. Against 9 measured levels in insulators, which are less surely assigned, HSE06 gave a value for 7, and was 0.54 eV off on average (8% of the insulator's calculated gap), mostly too low. That missed our marks, but beat predicting no change between like cases. Against 36 measured valence offsets at insulators, HSE06 was 0.73 eV off on average (36% of their size), mostly too low. That missed our marks, but beat predicting no change between like cases. HSE06's isotropic hyperfine couplings were a median of 22% from 9 measured ones. That missed our marks, but beat predicting no change between like cases. On Al₂O₃ on cation-terminated In₀.₅Ga₀.₅As(001): The disorder of so small a cell leaves a built-in field of about 0.5 V/nm in the film, in HSE06, which shifts its levels with depth."], "members": [{"member": "4.9 Å into the In₀.₅Ga₀.₅As from interface 1, the upper cation-terminated (001) face of In₀.₅Ga₀.₅As under Al₂O₃ (at As75, which was bonded to two Ga and two In)", "note": "In HSE06 these two charges are never the lowest together. In HSE06's charge −3 a neighbouring In has moved into the vacant site and left its own, which makes another defect. So a level between such a charge and another joins two different defects. In HSE06 these atoms have left their sites in the clean stack, by up to 1.5 Å: in charge −2, In67. The energies and levels of such a charge include that rearrangement. In charge 0 and −3 the atoms ended in different forms in HSE06 and r²SCAN, so part of their difference is one of structure. In HSE06's charge +1 and 0 the stack has rebonded well beyond the defect, and an atom over 5 Å away has moved by over 1 Å. Its energy and levels include that rearrangement. A cell of twice the area moves HSE06's energy of charge 0 by +0.15 eV, so the values aren't converged to better than that. In a cell of twice the area, charge +3 and +2 relaxed to other bonds, which is part of its change there.", "HSE06": -0.56, "HISS": -0.4, "TASK": -0.85, "r²SCAN": -0.72}, {"member": "2.0 Å into the In₀.₅Ga₀.₅As from interface 1, the upper cation-terminated (001) face of In₀.₅Ga₀.₅As under Al₂O₃ (at As89, which was bonded to two Ga and two In)", "note": "In HSE06 these two charges are never the lowest together. In HSE06 these atoms have left their sites in the clean stack, by up to 1.9 Å: in charge +1, 0, −1, −2 and −3, In99. The energies and levels of such a charge include that rearrangement. A cell of twice the area moves HSE06's energy of charge 0 by +0.16 eV, −1 by +0.28 eV and −3 by +0.15 eV, so the values aren't converged to better than that.", "HSE06": -1.02, "HISS": -0.89, "TASK": -1.32, "r²SCAN": -1.19}], "agreement": {"margin": 0.05, "HISS against HSE06": {"on_each_member's_sign": {"agree": 2, "disagree": 0}, "on_each_pair's_order": {"agree": 1, "disagree": 0}, "mean_difference": 0.145, "mean_absolute_difference_as_percent_of_the_mean_size": 18.4, "mean_absolute_difference_in_changes_between_members_as_percent_of_their_mean_size": 6.5}, "TASK against HSE06": {"on_each_member's_sign": {"agree": 2, "disagree": 0}, "on_each_pair's_order": {"agree": 1, "disagree": 0}, "mean_difference": -0.295, "mean_absolute_difference_as_percent_of_the_mean_size": 37.3, "mean_absolute_difference_in_changes_between_members_as_percent_of_their_mean_size": 2.2}, "r²SCAN against HSE06": {"on_each_member's_sign": {"agree": 2, "disagree": 0}, "on_each_pair's_order": {"agree": 1, "disagree": 0}, "mean_difference": -0.165, "mean_absolute_difference_as_percent_of_the_mean_size": 20.9, "mean_absolute_difference_in_changes_between_members_as_percent_of_their_mean_size": 2.2}}}, {"quantity": "the formation energy of charge +3, in eV, with atoms exchanged with their elements and the Fermi level at the valence edge of In₀.₅Ga₀.₅As", "methods_and_checks": ["Plane-wave PAW DFT, with waves that fade out about a cutoff of 510 eV and end at 561, the one k-point (¼, ¼, ¼) and 0.01 eV of Gaussian smearing. The meta-GGA r²SCAN and the screened hybrid HSE06 each relaxed all the atoms, at a fixed lattice. Each cell is a periodic stack of 200 to 350 atoms or so, and a charge's images are corrected for in a model of layered dielectrics. Each charge has the lowest form that a search found near that site with the charge kept at the defect. Where a level lies outside the stack's gap, one of its charges is only metastable, and may lie several eV over a form that gives its carrier to the bands. A layer's band edges are calculated apart, in the same functional on a k-mesh, and lined up by the potential at its inner atoms. They are the bulk material's, and lack a thin layer's confinement, though a monolayer's are those of the lone sheet. A crystal's have r²SCAN's shift from spin–orbit coupling, which nothing else has, and a glass's lie in the tails of its bands. Against 10 measured levels of dangling bonds at Si and SiC under SiO₂, HSE06 was 0.58 eV off on average (28% of the gap). That failed our check, as it did no better between like cases than predicting no change. On Si its +1/0 levels were on average 0.31 eV too low (28%), and its 0/−1 levels 0.13 eV too high (12%). On SiC those of a C adatom over a second-layer C, which may not be the measured centre, were 2.01 eV too high (62%). Against 46 measured levels of main-group defects in bulk crystals, placed in the middle of such stacks' channels, HSE06 gave a value for 43, and was 0.13 eV off on average (7% of the gap). That missed our marks, but beat predicting no change between like cases. Against 24 measured levels of transition metals placed likewise, HSE06 was 0.18 eV off on average (13% of the gap). That passed our check. Against 9 measured levels in insulators, which are less surely assigned, HSE06 gave a value for 7, and was 0.54 eV off on average (8% of the insulator's calculated gap), mostly too low. That missed our marks, but beat predicting no change between like cases. Against 36 measured valence offsets at insulators, HSE06 was 0.73 eV off on average (36% of their size), mostly too low. That missed our marks, but beat predicting no change between like cases. HSE06's isotropic hyperfine couplings were a median of 22% from 9 measured ones. That missed our marks, but beat predicting no change between like cases. On Al₂O₃ on cation-terminated In₀.₅Ga₀.₅As(001): The disorder of so small a cell leaves a built-in field of about 0.5 V/nm in the film, in HSE06, which shifts its levels with depth."], "members": [{"member": "4.9 Å into the In₀.₅Ga₀.₅As from interface 1, the upper cation-terminated (001) face of In₀.₅Ga₀.₅As under Al₂O₃ (at As75, which was bonded to two Ga and two In)", "note": "In HSE06's charge −3 a neighbouring In has moved into the vacant site and left its own, which makes another defect. So a level between such a charge and another joins two different defects. In HSE06 these atoms have left their sites in the clean stack, by up to 1.5 Å: in charge −2, In67. The energies and levels of such a charge include that rearrangement. In charge 0 and −3 the atoms ended in different forms in HSE06 and r²SCAN, so part of their difference is one of structure. In HSE06's charge +1 and 0 the stack has rebonded well beyond the defect, and an atom over 5 Å away has moved by over 1 Å. Its energy and levels include that rearrangement. A cell of twice the area moves HSE06's energy of charge 0 by +0.15 eV, so the values aren't converged to better than that. In a cell of twice the area, charge +3 and +2 relaxed to other bonds, which is part of its change there.", "HSE06": 2.67, "HISS": 2.48, "r²SCAN": 3.34}, {"member": "2.0 Å into the In₀.₅Ga₀.₅As from interface 1, the upper cation-terminated (001) face of In₀.₅Ga₀.₅As under Al₂O₃ (at As89, which was bonded to two Ga and two In)", "note": "In HSE06 these atoms have left their sites in the clean stack, by up to 1.9 Å: in charge +1, 0, −1, −2 and −3, In99. The energies and levels of such a charge include that rearrangement. A cell of twice the area moves HSE06's energy of charge 0 by +0.16 eV, −1 by +0.28 eV and −3 by +0.15 eV, so the values aren't converged to better than that.", "HSE06": 1.75, "HISS": 1.57, "r²SCAN": 2.51}], "agreement": {"margin": 0.05, "all methods": {"on_each_member's_sign": {"agree": 2, "disagree": 0}, "on_each_pair's_order": {"agree": 1, "disagree": 0}}, "HISS against HSE06": {"on_each_member's_sign": {"agree": 2, "disagree": 0}, "on_each_pair's_order": {"agree": 1, "disagree": 0}, "mean_difference": -0.185, "mean_absolute_difference_as_percent_of_the_mean_size": 8.4, "mean_absolute_difference_in_changes_between_members_as_percent_of_their_mean_size": 1.1}, "r²SCAN against HSE06": {"on_each_member's_sign": {"agree": 2, "disagree": 0}, "on_each_pair's_order": {"agree": 1, "disagree": 0}, "mean_difference": 0.715, "mean_absolute_difference_as_percent_of_the_mean_size": 32.4, "mean_absolute_difference_in_changes_between_members_as_percent_of_their_mean_size": 9.8}}}, {"quantity": "the formation energy of charge +2, in eV, with atoms exchanged with their elements and the Fermi level at the valence edge of In₀.₅Ga₀.₅As", "methods_and_checks": ["Plane-wave PAW DFT, with waves that fade out about a cutoff of 510 eV and end at 561, the one k-point (¼, ¼, ¼) and 0.01 eV of Gaussian smearing. The meta-GGA r²SCAN and the screened hybrid HSE06 each relaxed all the atoms, at a fixed lattice. Each cell is a periodic stack of 200 to 350 atoms or so, and a charge's images are corrected for in a model of layered dielectrics. Each charge has the lowest form that a search found near that site with the charge kept at the defect. Where a level lies outside the stack's gap, one of its charges is only metastable, and may lie several eV over a form that gives its carrier to the bands. A layer's band edges are calculated apart, in the same functional on a k-mesh, and lined up by the potential at its inner atoms. They are the bulk material's, and lack a thin layer's confinement, though a monolayer's are those of the lone sheet. A crystal's have r²SCAN's shift from spin–orbit coupling, which nothing else has, and a glass's lie in the tails of its bands. Against 10 measured levels of dangling bonds at Si and SiC under SiO₂, HSE06 was 0.58 eV off on average (28% of the gap). That failed our check, as it did no better between like cases than predicting no change. On Si its +1/0 levels were on average 0.31 eV too low (28%), and its 0/−1 levels 0.13 eV too high (12%). On SiC those of a C adatom over a second-layer C, which may not be the measured centre, were 2.01 eV too high (62%). Against 46 measured levels of main-group defects in bulk crystals, placed in the middle of such stacks' channels, HSE06 gave a value for 43, and was 0.13 eV off on average (7% of the gap). That missed our marks, but beat predicting no change between like cases. Against 24 measured levels of transition metals placed likewise, HSE06 was 0.18 eV off on average (13% of the gap). That passed our check. Against 9 measured levels in insulators, which are less surely assigned, HSE06 gave a value for 7, and was 0.54 eV off on average (8% of the insulator's calculated gap), mostly too low. That missed our marks, but beat predicting no change between like cases. Against 36 measured valence offsets at insulators, HSE06 was 0.73 eV off on average (36% of their size), mostly too low. That missed our marks, but beat predicting no change between like cases. HSE06's isotropic hyperfine couplings were a median of 22% from 9 measured ones. That missed our marks, but beat predicting no change between like cases. On Al₂O₃ on cation-terminated In₀.₅Ga₀.₅As(001): The disorder of so small a cell leaves a built-in field of about 0.5 V/nm in the film, in HSE06, which shifts its levels with depth."], "members": [{"member": "4.9 Å into the In₀.₅Ga₀.₅As from interface 1, the upper cation-terminated (001) face of In₀.₅Ga₀.₅As under Al₂O₃ (at As75, which was bonded to two Ga and two In)", "note": "In HSE06's charge −3 a neighbouring In has moved into the vacant site and left its own, which makes another defect. So a level between such a charge and another joins two different defects. In HSE06 these atoms have left their sites in the clean stack, by up to 1.5 Å: in charge −2, In67. The energies and levels of such a charge include that rearrangement. In charge 0 and −3 the atoms ended in different forms in HSE06 and r²SCAN, so part of their difference is one of structure. In HSE06's charge +1 and 0 the stack has rebonded well beyond the defect, and an atom over 5 Å away has moved by over 1 Å. Its energy and levels include that rearrangement. A cell of twice the area moves HSE06's energy of charge 0 by +0.15 eV, so the values aren't converged to better than that. In a cell of twice the area, charge +3 and +2 relaxed to other bonds, which is part of its change there.", "HSE06": 2.7, "HISS": 2.68, "r²SCAN": 3.09}, {"member": "2.0 Å into the In₀.₅Ga₀.₅As from interface 1, the upper cation-terminated (001) face of In₀.₅Ga₀.₅As under Al₂O₃ (at As89, which was bonded to two Ga and two In)", "note": "In HSE06 these atoms have left their sites in the clean stack, by up to 1.9 Å: in charge +1, 0, −1, −2 and −3, In99. The energies and levels of such a charge include that rearrangement. A cell of twice the area moves HSE06's energy of charge 0 by +0.16 eV, −1 by +0.28 eV and −3 by +0.15 eV, so the values aren't converged to better than that.", "HSE06": 1.97, "HISS": 1.93, "r²SCAN": 2.46}], "agreement": {"margin": 0.05, "all methods": {"on_each_member's_sign": {"agree": 2, "disagree": 0}, "on_each_pair's_order": {"agree": 1, "disagree": 0}}, "HISS against HSE06": {"on_each_member's_sign": {"agree": 2, "disagree": 0}, "on_each_pair's_order": {"agree": 1, "disagree": 0}, "mean_difference": -0.03, "mean_absolute_difference_as_percent_of_the_mean_size": 1.3, "mean_absolute_difference_in_changes_between_members_as_percent_of_their_mean_size": 2.7}, "r²SCAN against HSE06": {"on_each_member's_sign": {"agree": 2, "disagree": 0}, "on_each_pair's_order": {"agree": 1, "disagree": 0}, "mean_difference": 0.44, "mean_absolute_difference_as_percent_of_the_mean_size": 18.8, "mean_absolute_difference_in_changes_between_members_as_percent_of_their_mean_size": 13.7}}}]}